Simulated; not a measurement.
{"formula": "BaTi2O5", "space_group": "C2/m", "property": "Seebeck coefficient against doping and temperature", "of": {"carriers": "holes"}, "method": {"name": "Boltzmann equation at a constant relaxation time, on r²SCAN's bands with spin–orbit coupling", "program": "The DFT code and BoltzTraP2 26.3.1", "known_error": "In our only tests with gaps over 1 eV in r²SCAN, on three oxides and TiCoSb, whose gaps reach 2.2 eV, it fell short of all 14 measured coefficients, typically by a third. Our checks add no k-points between the lines that a note describes, so a value can occasionally be off by several times what they show, above all where many bands cross near an edge, as in a supercell."}, "notes": ["Each mass is that of one parabolic band with as many holes and the same conductivity or Seebeck coefficient.", "While one sign of carrier conducts, the coefficient depends on how the relaxation time changes with energy, and not on its length. The second set of values has scattering in proportion to the density of states, which in doped crystals missed measurements by more, nearly always falling short, and sometimes had the wrong sign.", "The highest power factor is sought among the dopings of 10¹⁷ to 10²¹ per cm³ that give the coefficient the carriers' own sign, and leave the Fermi level within 0.5 eV of the gap.", "Doping only moves the Fermi level in the static crystal's bands, which is crude at 10²¹ per cm³. Phonon drag and polarons are left out, and whether the crystal can be so doped or so heated isn't calculated.", "The remaining notes are on the crystal's structure and ground state.", "A measured crystal that otherwise matches it is reported with a distortion to a lower symmetry, which the calculated one lacks.", "A real form can lie above another if it is made at high pressure or temperature. DFT can also misrank two forms, as r²SCAN puts rutile above anatase, and hcp Co above bcc.", "The gap in r²SCAN is typically 20 to 30% too narrow, by our tests."], "caution": "Some of these results are doubtful; see the notes after them.", "values": {"net_doping_per_cm3": [1e+18, 1e+19, 1e+20, 1e+21], "seebeck_coefficient_microvolt_per_K": {"300 K": [667, 469, 271, 78], "600 K": [718, 520, 321, 121], "900 K": [751, 553, 354, 157]}, "seebeck_coefficient_with_scattering_by_density_of_states_microvolt_per_K": {"300 K": [673, 475, 279, 111], "600 K": [748, 549, 351, 154], "900 K": [771, 572, 373, 167]}, "seebeck_coefficient_by_axis_microvolt_per_K": {"best conducting": {"300 K": [683, 485, 287, 89], "600 K": [730, 531, 332, 129], "900 K": [758, 560, 361, 161]}, "second": {"300 K": [616, 418, 216, -10], "600 K": [650, 451, 250, 37], "900 K": [686, 488, 289, 102]}, "third": {"300 K": [662, 464, 265, 38], "600 K": [721, 523, 325, 160], "900 K": [904, 706, 512, 370]}}, "conductivity_over_relaxation_time_1e18_per_ohm_m_s": {"300 K": [0.0064, 0.064, 0.62, 5.3], "600 K": [0.0055, 0.055, 0.54, 5.0], "900 K": [0.0051, 0.051, 0.5, 4.7]}, "conductivity_over_relaxation_time_by_axis_1e18_per_ohm_m_s": {"best conducting": {"300 K": [0.015, 0.15, 1.4, 14], "600 K": [0.014, 0.14, 1.4, 14], "900 K": [0.014, 0.14, 1.4, 13]}, "second": {"300 K": [0.0045, 0.045, 0.42, 1.7], "600 K": [0.0024, 0.024, 0.23, 1.2], "900 K": [0.0016, 0.016, 0.15, 0.99]}, "third": {"300 K": [3e-05, 0.0003, 0.003, 0.023], "600 K": [2.4e-05, 0.00024, 0.0023, 0.019], "900 K": [3e-05, 0.0003, 0.0031, 0.035]}}, "fermi_level_below_the_valence_band_top_eV": {"300 K": [-0.15, -0.09, -0.03, 0.07], "600 K": [-0.34, -0.22, -0.1, 0.06], "900 K": [-0.54, -0.36, -0.18, 0.04]}, "conductivity_mass_in_electron_masses": {"300 K": [4.4, 4.4, 4.5, 5.4], "600 K": [5.1, 5.1, 5.2, 5.7], "900 K": [5.6, 5.6, 5.6, 5.9]}, "seebeck_mass_in_electron_masses": {"300 K": [3.8, 3.8, 3.7, 2.7], "600 K": [2.9, 2.8, 2.8, 2.3], "900 K": [2.5, 2.4, 2.4, 2.2]}, "highest_power_factor_over_relaxation_time_1e10_W_per_m_K2_s": {"300 K": 5.7, "600 K": 8.6, "900 K": 12}, "doping_at_that_power_factor_per_cm3": {"300 K": 3e+20, "600 K": 5e+20, "900 K": 8e+20}, "seebeck_coefficient_at_that_power_factor_microvolt_per_K": {"300 K": 179, "600 K": 185, "900 K": 176}, "gap_of_these_bands_eV": 2.29}, "structure": {"cell": {"a": 16.938, "b": 3.885, "c": 9.525, "beta": 103.04}, "sites": [["Ba", "2a", 0, 0, 0], ["Ba", "4i", 0.1311, 0, 0.4843], ["Ti", "4i", 0.2945, 0, 0.1267], ["Ti", "4i", 0.3331, 0, 0.8031], ["Ti", "4i", 0.4617, 0, 0.2907], ["O", "2d", 0, 0.5, 0.5], ["O", "4i", 0.0344, 0, 0.7085], ["O", "4i", 0.1756, 0, 0.1619], ["O", "4i", 0.2353, 0, 0.8996], ["O", "4i", 0.2887, 0, 0.6221], ["O", "4i", 0.3479, 0, 0.3133], ["O", "4i", 0.3923, 0, 0.0747], ["O", "4i", 0.4417, 0, 0.7882]], "relaxed_in": "r²SCAN", "starting_structure": "a calculated one from the Materials Project"}, "ground_state": {"method": "r²SCAN", "program": "dft", "energy_above_hull_meV_per_atom": 8, "magnetic_order": "none"}, "notes_on_the_results": {"notes": ["The bands have a gap of 2.29 eV, against a gap of 2.29 eV without spin–orbit coupling.", "Within 0.3 eV of their top, the valence bands have maxima at the zone-boundary point k = (0.5, 0.5, −0.5) (one valley). Here k is in the reciprocal axes of the conventional cell. Valleys with a barrier of under 15 meV between them count as one. Where two bands cross, the interpolation can make the crossing look like a valley.", "The sums count the calculated bands' states within 1.2 eV of the band edges, with BoltzTraP2's limit on the Fermi function's argument (fd._FD_XMAX) set to 60. For the second set, our script finds the mean squared velocity at each energy in bins of 0.005 meV, on up to eight randomly shifted k-meshes.", "BoltzTraP2 interpolated the bands from 279 k-points that symmetry leaves distinct, and misses further points near the edges by about 1 meV. The crystal's lattice planes lie up to 9.3 Å apart, so each k-point near a band edge was put on a line of 12 across the zone, at right angles to those planes. As a check, the sums were repeated with lines of half as many, and with a Fourier series that is smoother from one line to the next, each time with other random shifts. That changes the given tables of Seebeck coefficients and conductivities by 4% or less, with a coefficient's size taken as at least 86 μV/K and at most 500.", "The values without an axis are for grains of all orientations side by side. In so low a symmetry the axes are the conductivity's principal ones, which are found anew at each doping and temperature. It can conduct under 5% as well along the third as it does at best, so the coefficient there is of little use.", "The remaining notes are on the crystal's structure and ground state.", "Another structure of this formula, one from the Materials Project in space group Pnma, lies 6 meV per atom below the crystal."]}, "run_times": {"this_property": ["r²SCAN+SOC single point with band energies, 3 runs (24 atoms, 36 k-points): from 41 s (bands at 43 k-points) to 3.8 min (bands at 181 k-points) on 16 vCPUs, summing to 5.5 min.", "BoltzTraP2, band interpolation and Boltzmann transport, 3 runs (24 atoms, 16 bands): from 19 s (144 irreducible k-points) to 26 s (279 irreducible k-points) on 4 vCPUs (Intel Xeon), summing to 65 s.", "BoltzTraP2, band interpolation and search for valleys (24 atoms, 16 bands, 104 irreducible k-points): 2 s on 4 vCPUs (Intel Xeon).", "Together these used 93 vCPU-minutes."]}}